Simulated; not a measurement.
{"formula": "MnCr2Se2S2", "space_group": "F-43m", "property": "effective masses", "method": {"name": "r²SCAN without spin–orbit coupling or phonons, as the bare bands' conductivity masses, averaged over each edge's carriers at 300 K", "program": "The DFT code and BoltzTraP2 26.3.1", "known_error": "We have no test on magnets or on bands as narrow as its holes', whose masses depend strongly on the functional, and whose real carriers often hop as small polarons."}, "notes": ["The distance to the next band is the least at one k-point, among the states within 0.1 eV of the edge.", "A density-of-states mass is that of one band with both spins which would hold as many carriers.", "Spin–orbit coupling splits a degenerate valence top, and in our tests on nine cubic crystals made the holes' density-of-states mass 1.8 times lighter.", "The moments are held in their order, which a real crystal may have lost at 300 K. Another order, even of nearly the same energy, can halve or double a heavy mass.", "The remaining notes are on the crystal's structure and ground state.", "r²SCAN can choose the wrong magnetic order, or give one to a crystal that really has none."], "caution": "The crystal's structure or ground state is in some doubt; see the notes after the results.", "values": {"electron_mass_mₑ": 0.59, "electron_density_of_states_mass_mₑ": 0.7, "effective_density_of_conduction_states_at_300_K_per_cm3": 1.5e+19, "conduction_bottom_at": "X", "distance_to_the_next_conduction_band_of_its_spin_eV": 0.11, "distance_to_the_conduction_bottom_of_the_other_spin_eV": 0.56, "hole_mass_mₑ": 3.7, "hole_density_of_states_mass_mₑ": 6.4, "effective_density_of_valence_states_at_300_K_per_cm3": 4e+20, "valence_top_at": "Γ", "distance_to_the_next_valence_band_of_its_spin_eV": 0.0, "distance_to_the_valence_top_of_the_other_spin_eV": 0.39}, "structure": {"cell": {"a": 10.378}, "sites": [["Mn", "4a", 0, 0, 0], ["Mn", "4c", 0.25, 0.25, 0.25], ["Cr", "16e", 0.6203, 0.6203, 0.6203], ["Se", "16e", 0.8642, 0.8642, 0.8642], ["S", "16e", 0.3864, 0.3864, 0.3864]], "relaxed_in": "r²SCAN", "starting_structure": "a calculated one from the Materials Project"}, "ground_state": {"method": "r²SCAN", "program": "dft", "energy_above_hull_meV_per_atom": 11, "magnetic_order": "ferrimagnetic"}, "notes_on_the_results": {"notes": ["Three bands of one spin meet at the valence top.", "The remaining notes are on the crystal's structure and ground state.", "Without a U, the gap in r²SCAN of a compound with moments on an open d shell can be several times too narrow."]}, "run_times": {"this_property": ["r²SCAN single point with band energies, 2 runs (14 atoms, 5×5×5 k-mesh, spin-polarised): 31 s (bands at 7 k-points) and 44 s (bands at 16 k-points) on 4 vCPUs (AMD EPYC).", "r²SCAN single point with band energies, 4 runs (14 atoms, 5×5×5 k-mesh, spin-polarised): from 41 s (bands at 96 k-points) to 76 s (bands at 320 k-points) on 16 vCPUs (AMD EPYC), summing to 4.1 min.", "BoltzTraP2, band interpolation and Boltzmann transport (14 atoms, 10 bands, 305 irreducible k-points): 8 s on 4 vCPUs (AMD EPYC).", "Together these used 72 vCPU-minutes."]}}